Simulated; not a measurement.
{"material": "amorphous Ge₂₂Te₄₆Se₃₂", "nominal_atomic_percent": {"Ge": 22.0, "Se": 32.0, "Te": 46.0}, "how_its_cells_were_made": "A learned potential (a NEP) cooled 6 melts of about 100 atoms (starting temperature 1200 K) at 0.7 K/ps, under 0.3 GPa, and another, PET-MAD, annealed them. VASP, in r²SCAN+rVV10 without spin, then relaxed each glass's atoms and volume at 0 K. The melts were cooled under a load, which was chosen to bring six trial glasses near their measured densities. So fast a quench leaves more disorder than a real glass has, and the composition may really crystallise or unmix.", "cell": "Number 5 of 6. One cell's values scatter about the glass's.", "atoms_in_the_cell": {"Ge": 22, "Se": 32, "Te": 46}, "structure": {"method": "A learned potential's quench, last relaxed in r²SCAN+rVV10 by our DFT code.", "cubic_cell_side_angstrom": 14.944, "positions_angstrom": {"Ge": [[3.84, 12.13, 3.08], [13.28, 7.49, 6.4], [5.34, 0.33, 13.88], [14.32, 3.88, 11.64], [8.03, 1.47, 1.24], [1.39, 1.62, 5.05], [0.52, 4.95, 4.53], [3.75, 2.77, 11.88], [5.07, 8.34, 7.72], [11.95, 13.47, 6.07], [1.81, 9.47, 8.18], [2.2, 11.44, 10.82], [11.48, 1.57, 12.05], [0.66, 2.35, 10.24], [12.43, 10.53, 4.71], [8.94, 0.2, 14.31], [9.32, 2.71, 4.1], [1.09, 2.81, 14.72], [14.42, 0.8, 7.9], [2.91, 12.51, 14.35], [1.79, 9.67, 1.56], [1.32, 6.23, 1.13]], "Se": [[14.43, 5.6, 2.49], [12.09, 3.58, 10.88], [14.67, 3.12, 8.17], [3.74, 9.87, 6.55], [0.03, 0.07, 10.12], [2.72, 4.37, 0.54], [0.54, 12.9, 14.27], [14.34, 2.86, 4.81], [5.97, 2.26, 0.41], [1.62, 11.28, 3.26], [1.35, 11.93, 8.74], [2.88, 4.75, 4.27], [0.25, 7.33, 14.24], [13.64, 8.58, 4.31], [2.99, 9.21, 10.53], [2.87, 2.91, 9.68], [12.99, 11.18, 11.71], [1.02, 14.67, 6.44], [14.06, 3.92, 14.0], [7.23, 13.67, 13.75], [9.61, 3.15, 1.71], [13.66, 11.82, 6.31], [5.71, 1.53, 11.68], [9.25, 5.38, 9.35], [0.39, 6.29, 6.5], [2.28, 0.98, 2.92], [12.55, 1.18, 14.16], [3.18, 10.15, 14.6], [2.13, 1.46, 13.09], [2.86, 7.65, 2.25], [4.09, 13.62, 1.11], [12.17, 0.68, 7.07]], "Te": [[8.68, 7.08, 11.13], [10.03, 10.08, 5.45], [11.05, 6.07, 6.57], [7.1, 11.5, 1.46], [5.49, 5.33, 10.07], [5.61, 10.24, 3.43], [7.16, 7.73, 6.33], [10.17, 6.37, 13.84], [9.7, 12.54, 6.96], [7.46, 13.35, 9.87], [5.5, 0.47, 8.13], [6.09, 7.88, 14.43], [8.62, 9.36, 9.09], [11.25, 13.94, 14.54], [11.46, 14.19, 10.78], [0.35, 10.79, 12.76], [12.65, 7.0, 10.14], [3.6, 6.26, 8.31], [3.9, 13.92, 4.96], [14.3, 9.17, 0.85], [7.61, 1.86, 7.0], [9.78, 10.43, 14.72], [5.81, 9.61, 9.91], [12.13, 14.26, 3.57], [9.01, 2.11, 12.5], [0.29, 6.14, 10.73], [8.46, 7.6, 2.94], [10.85, 6.74, 1.94], [13.14, 9.1, 8.48], [7.53, 0.24, 3.5], [4.13, 5.29, 12.52], [5.45, 12.88, 7.04], [9.0, 12.95, 2.82], [6.55, 5.7, 2.38], [7.54, 4.98, 7.18], [3.24, 3.07, 6.13], [12.56, 11.78, 2.4], [0.25, 0.94, 1.42], [9.34, 11.45, 10.85], [7.57, 5.57, 13.81], [9.57, 0.08, 8.92], [7.6, 9.76, 13.03], [3.82, 13.15, 11.99], [6.75, 3.82, 4.43], [11.35, 4.88, 4.14], [11.61, 9.29, 12.86]]}}, "density": {"method": "The volume that VASP's r²SCAN+rVV10 gave after the learned potential's quench.", "known_error": "It was about 4% under the measured density in 32 chalcogenide glasses and films.", "g_per_cm3": 4.97}, "thermal_conductivity": {"method": "Calculated by the harmonic theory of Allen and Feldman, in r²SCAN+rVV10 without spin, by our plane-wave PAW DFT code. That relaxed the cell's atoms again at its volume, to 0.003 eV/Å, and found its force constants by perturbation theory, at 300 eV and Γ. They were interpolated to 4×4×4 wavevectors. The long-ranged forces of the Born charges are left out in this cell, where the filled and empty levels at that k-point, which may be a defect's, lie within 0.5 eV, and the levels there are smeared by 0.05 eV. A mode's diffusivity sums its couplings to the others by the heat flux, and we gave that sum's delta function a Gaussian's standard deviation of 0.31 meV, which is four spacings of the lower half of the modes. The modes have Bose–Einstein statistics, and the structure is frozen at every temperature. Anharmonicity, the long free paths of sound waves, any electrons' heat and a film's interfaces are left out.", "known_error": "It usually reads low, and it failed its check on changes. For about 35 chalcogenide glasses and films at room temperature, it gave a median of about 0.75 of the measured value, and 0.6 to 1.15 for eight in ten. Most bulk selenides read about 0.7, as did Ge₂Sb₂Te₅, the best-measured film, while one laboratory's films and two Te-rich glasses mostly read high. It followed the changes among bulk Ge–Ga–Se glasses, but among like tellurides it did worse than assuming none. Other temperatures are unchecked, and many such glasses soften or crystallise below 600 K.", "at_300_k_w_per_m_k": 0.127, "along_x_y_and_z_at_300_k_w_per_m_k": [0.111, 0.132, 0.139], "by_temperature_w_per_m_k": {"100 K": 0.12, "150 K": 0.124, "200 K": 0.126, "250 K": 0.127, "300 K": 0.127, "400 K": 0.128, "500 K": 0.128, "600 K": 0.128}}, "run_times": ["r²SCAN+rVV10 relaxation, perturbation theory and Allen–Feldman sums in our DFT code (100 atoms): 3,144 s on 16 vCPUs (AMD EPYC)."]}